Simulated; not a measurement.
{"formula": "NiFe2Se4", "space_group": "C2/m", "property": "magnetic moments under pressure", "method": {"name": "r²SCAN, from cells of slightly less and more volume with the shape and atoms relaxed, at 0 K", "program": "dft", "known_error": "In our tests of r²SCAN on three strongly magnetic metals, the net moment's fall with pressure was within 12% of the measured one in two of them, but three times too small in YFe₂, and in 29 crystals whose d ln m/d ln V was 1 or more, another meta-GGA found no magnetic order in half, and typically differed by a factor of two in the rest."}, "notes": ["The remaining notes are on the crystal's structure and ground state.", "A non-collinear magnetic order, of which none was calculated, may be lower.", "Without a U, r²SCAN can turn an insulating sulfide or selenide with moments into a metal, as r²SCAN did GaV₄S₈ in our tests, though most such metals had no gap in HSE06 either.", "r²SCAN can give a metal moments that are too large, or that the real one lacks, and can choose the wrong order."], "caution": "The crystal's structure or ground state is in some doubt; see the notes after the results.", "structure": {"cell": {"a": 12.761, "b": 3.584, "c": 6.346, "beta": 118.26}, "sites": [["Ni", "2a", 0, 0, 0], ["Fe", "4i", 0.2533, 0, 0.297], ["Se", "4i", 0.1098, 0, 0.4426], ["Se", "4i", 0.3659, 0, 0.0215]], "relaxed_in": "r²SCAN", "starting_structure": "a calculated one from the Materials Cloud three-dimensional crystals database, as copied in the data set Massive Atomic Diversity"}, "values": {"log_moment_slope_with_log_volume": 1.23, "hydrostatic_bulk_modulus_GPa": 48.3}, "ground_state": {"method": "r²SCAN", "program": "dft", "energy_above_hull_meV_per_atom": 100, "magnetic_order": "antiferromagnetic"}, "notes_on_the_results": {"notes": ["With 2% less and more volume (steps of 0.02 in ln V), and the shape and atoms relaxed, in the same magnetic order, the pressure changes by +1.04 and −0.89 GPa, which is a bulk modulus of 48.3 GPa. Each 1% of volume changes a by 0.55%, b by 0.17% and c by 0.46%, and the angles too.", "The integral of the spin density's size, which is 1.18 μB per atom, changes by −2.65% when squeezed and by +2.27% when stretched, so d ln m/d ln V is 1.23.", "The remaining notes are on the crystal's structure and ground state.", "Another structure of this formula, one from the Materials Project in space group Cm, lies 16 meV per atom below the crystal.", "Against the structure on which the magnetic orders were first compared, the lowest one's relaxation strains the crystal by up to 2.0% and shifts atoms by up to 0.07 Å."]}, "run_times": {"this_property": ["r²SCAN relaxation in a fixed cell, 9 runs (14 atoms, 336 k-points, spin-polarised): from 40 s (3 steps) to 70 s (5 steps) on 16 vCPUs (AMD EPYC), summing to 7.4 min."]}}